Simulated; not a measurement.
{"material": "Zn(0001) on YOF(0001) (rhombohedral oxyfluoride structure)", "family": "metal films on oxides and halides", "design": {"metal": "Zn(0001)", "substrate": "YOF(0001)"}, "interface": "Zn(0001) on YOF(0001) (rhombohedral oxyfluoride structure)", "metal_structure": "hcp", "model": "A clean film on a clean face, at 0 K. It is strained to a common cell with at least six of its atoms to a layer, and never to a smaller one or a multiple of that, even where the two lattices match, so it usually meets the face at many different sites. The work of adhesion is the work to part them, or twice the metal's surface energy if that is less. The contact angle follows from it by the Young–Dupré equation.", "method": "r²SCAN+rVV10 with PAW at 450 eV, in the DFT code. The learned potential PET-MAD searched for the face's reconstruction and the film's placing, and DFT relaxed the lowest that it found, with the ceramic's lower half held and the film's outer layers rigid. There is no dipole correction. Each material's crystal and surface energy, and an insulator's band edges, were calculated once beforehand, and aren't among this design's timed runs.", "check_against_measurements": {"summary": "The work of adhesion was compared with published wetting, mostly read at second hand (Harding 1970, Ogino 1973, Li 1992, Gladkikh 2015, and others). Nearly all is of liquid drops, whose works were divided by 0.78, the median ratio of the liquids' measured tensions to the calculated surface energies. On 46 pairs, changes were 0.73 J/m² off, against 0.84 for predicting none, but changes of substrate alone were no better than predicting none, and Fe, Co and Ni on silica came out about 1 J/m² too low. So the least change is supported only for a change of metal. A single contact angle, fitted to all pairs, does better, at 0.60. Pairs that reacted in the laboratory were left out, though some are allowed here, such as Ti on MgO. The angle was not scored, and the height and the barrier are unchecked. Three pairs that were found later, on Y₂O₃ and BaTiO₃, were missed by 0.4 to 0.6 J/m², and leave those figures nearly as they are. Only 16 of the listed crystals were compared, so the rest are unchecked, as are films of Sb, Bi and compounds.", "properties": {"work of adhesion": {"bar": "missed, with an error in a change of 0.73 J/m² where at most 0.45 was allowed, and 73% of signs right where 80% were needed", "least_change_taken_as_resolved": "0.8 J/m²"}}, "failed": {"a work of adhesion's change between two substrates": "an error in a change of 0.68 J/m², against a bar of 0.45 and 0.60 for predicting no change"}}, "known_limit": "The work to part is the strained film's, while the metal's surface energy is the unstrained one. The contact angle, the cap on the work of adhesion and any interface energy therefore mix the two, and may be biased where the strain changes the film's area by over 5%, as it does in this cell. The size of that bias wasn't calculated.", "work_of_adhesion_J_per_m2": 0.39, "work_to_part_J_per_m2": 0.39, "work_to_part_before_sides_relax_J_per_m2": 0.43, "work_to_part_by_PET_MAD_J_per_m2": 0.35, "given_back_as_sides_relax_J_per_m2": {"film": 0.04, "ceramic": 0.0}, "contact_angle_degrees": 109, "metal_surface_energy_J_per_m2": 0.58, "ceramic_surface_energy_mean_of_both_faces_J_per_m2": 0.68, "first_layer_above_highest_ceramic_atom_angstrom": 2.74, "first_layer_to_nearest_ceramic_atom": {"Zn–F": {"least_angstrom": 2.6, "mean_angstrom": 3.11, "film_atoms": 9, "film_atoms_near_the_least": 3, "near_means_within_angstrom": 0.35}, "Zn–Y": {"least_angstrom": 3.96, "mean_angstrom": 4.07, "film_atoms": 9, "film_atoms_near_the_least": 9, "near_means_within_angstrom": 0.35}, "Zn–O": {"least_angstrom": 4.38, "mean_angstrom": 4.6, "film_atoms": 9, "film_atoms_near_the_least": 6, "near_means_within_angstrom": 0.35}}, "in_the_top_angstrom_of_a_cell_of_the_bare_face": "1 F", "area_angstrom2": 49.7, "film_principal_strains": [-0.0357, -0.0357], "angle_as_laid_between_film_shortest_in_plane_bond_and_face_shortest_repeat_degrees": 0.0, "k_mesh": [4, 4, 1], "electron_barrier_with_HSE06_edges_eV": 2.85, "ceramic_HSE06_gap_on_its_mesh_eV": 6.66, "barrier_range_over_the_middle_atoms_eV": 0.09, "barrier_definition": "The bulk's HSE06 conduction edge, lined up on the electrostatic potential at the slab's middle atoms, less the slab's r²SCAN+rVV10 Fermi level. The range is the span of those atoms' line-ups. That span is between single sites of a thin, relaxed slab, and isn't the mean's error. In 173 test designs the innermost atoms alone moved the mean by at most about 0.25 eV.", "bulk_HSE06_and_r2SCAN_edges_seconds_on_16_CPUs": 13, "crystals": ["YOF is indexed in R-3m, with a = 3.786 Å, c = 18.834 Å, as DFT relaxed it. It started from the Crystallography Open Database's entry 2106385, which PET-MAD relaxed first."], "structure_relaxed_by_PET_MAD": {"cell_angstrom": [[3.786, 6.558, 0.0], [-7.572, 0.0, 0.0], [0.0, 0.0, 32.615]], "elements": ["F", "F", "F", "F", "Y", "Y", "Y", "Y", "O", "O", "O", "O", "O", "O", "O", "O", "Y", "Y", "Y", "Y", "F", "F", "F", "F", "F", "F", "F", "F", "Y", "Y", "Y", "Y", "O", "O", "O", "O", "O", "O", "O", "O", "Y", "Y", "Y", "Y", "F", "F", "F", "F", "Zn", "Zn", "Zn", "Zn", "Zn", "Zn", "Zn", "Zn", "Zn", "Zn", "Zn", "Zn", "Zn", "Zn", "Zn", "Zn", "Zn", "Zn", "Zn", "Zn", "Zn", "Zn", "Zn", "Zn", "Zn", "Zn", "Zn", "Zn", "Zn", "Zn", "Zn", "Zn", "Zn", "Zn", "Zn", "Zn"], "positions_angstrom": [[-0.001, 6.556, 5.5], [-1.894, 3.278, 5.5], [-3.787, 6.556, 5.5], [-5.68, 3.278, 5.5], [-1.894, 1.092, 6.562], [-0.0, 4.37, 6.562], [-5.68, 1.092, 6.562], [-3.786, 4.37, 6.562], [-0.001, 2.185, 7.126], [1.892, 5.464, 7.126], [-3.787, 2.185, 7.126], [-1.894, 5.464, 7.126], [-1.893, 1.092, 8.813], [-0.0, 4.371, 8.813], [-5.679, 1.092, 8.813], [-3.786, 4.371, 8.813], [-0.0, 2.185, 9.375], [1.893, 5.464, 9.375], [-3.786, 2.185, 9.375], [-1.893, 5.464, 9.375], [-3.786, 0.0, 10.426], [-1.893, 3.279, 10.426], [0.0, 0.0, 10.426], [1.893, 3.279, 10.426], [-0.004, 2.189, 11.845], [1.893, 5.465, 11.839], [-3.782, 2.189, 11.845], [-1.893, 5.461, 11.844], [-0.001, 6.558, 12.851], [-1.894, 3.279, 12.864], [3.784, 6.558, 12.85], [1.892, 3.28, 12.85], [-1.894, 1.088, 13.446], [0.003, 4.374, 13.446], [-5.68, 1.093, 13.434], [-3.791, 4.374, 13.446], [-0.01, 6.564, 15.152], [-1.893, 3.279, 15.161], [3.795, 6.563, 15.152], [1.893, 3.267, 15.152], [-1.894, 1.081, 15.686], [0.009, 4.377, 15.687], [-5.68, 1.092, 15.666], [-3.797, 4.377, 15.686], [-0.003, 2.188, 16.84], [1.892, 5.465, 16.793], [-3.783, 2.188, 16.842], [-1.893, 5.463, 16.839], [-8.191, 6.923, 19.806], [-3.164, 6.923, 19.806], [-9.464, 4.796, 19.034], [-5.678, 6.987, 19.557], [-4.367, 4.715, 19.547], [-6.988, 9.088, 19.031], [-6.988, 4.716, 19.552], [-1.892, 9.127, 19.804], [-4.371, 9.089, 19.038], [-1.887, 7.656, 22.125], [-4.425, 7.657, 22.274], [-3.154, 5.455, 22.27], [-6.92, 7.657, 22.276], [-5.672, 5.469, 21.77], [-0.615, 9.853, 22.272], [-8.192, 5.456, 22.268], [-3.158, 9.853, 22.267], [-5.673, 9.84, 22.025], [-8.192, 6.927, 24.744], [-3.144, 6.927, 24.744], [-9.454, 4.742, 24.744], [-5.668, 6.927, 24.744], [-4.406, 4.742, 24.744], [-6.93, 9.113, 24.744], [-6.93, 4.742, 24.744], [-1.882, 9.113, 24.744], [-4.406, 9.113, 24.744], [-1.882, 7.656, 27.115], [-4.406, 7.656, 27.115], [-3.144, 5.47, 27.115], [-6.93, 7.656, 27.115], [-5.668, 5.47, 27.115], [-0.62, 9.842, 27.115], [-8.192, 5.47, 27.115], [-3.144, 9.842, 27.115], [-5.668, 9.842, 27.115]]}, "structure_relaxed_by_DFT": {"cell_angstrom": [[3.786, 6.558, 0.0], [-7.572, 0.0, 0.0], [0.0, 0.0, 32.615]], "elements": ["F", "F", "F", "F", "Y", "Y", "Y", "Y", "O", "O", "O", "O", "O", "O", "O", "O", "Y", "Y", "Y", "Y", "F", "F", "F", "F", "F", "F", "F", "F", "Y", "Y", "Y", "Y", "O", "O", "O", "O", "O", "O", "O", "O", "Y", "Y", "Y", "Y", "F", "F", "F", "F", "Zn", "Zn", "Zn", "Zn", "Zn", "Zn", "Zn", "Zn", "Zn", "Zn", "Zn", "Zn", "Zn", "Zn", "Zn", "Zn", "Zn", "Zn", "Zn", "Zn", "Zn", "Zn", "Zn", "Zn", "Zn", "Zn", "Zn", "Zn", "Zn", "Zn", "Zn", "Zn", "Zn", "Zn", "Zn", "Zn"], "positions_angstrom": [[-0.001, 6.556, 5.5], [-1.894, 3.278, 5.5], [-3.787, 6.556, 5.5], [-5.68, 3.278, 5.5], [-1.894, 1.092, 6.562], [-0.0, 4.37, 6.562], [-5.68, 1.092, 6.562], [-3.786, 4.37, 6.562], [-0.001, 2.185, 7.126], [1.892, 5.464, 7.126], [-3.787, 2.185, 7.126], [-1.894, 5.464, 7.126], [-1.893, 1.092, 8.813], [-0.0, 4.371, 8.813], [-5.679, 1.092, 8.813], [-3.786, 4.371, 8.813], [-0.0, 2.185, 9.375], [1.893, 5.464, 9.375], [-3.786, 2.185, 9.375], [-1.893, 5.464, 9.375], [-3.786, 0.0, 10.426], [-1.893, 3.279, 10.426], [0.0, 0.0, 10.426], [1.893, 3.279, 10.426], [-0.002, 2.187, 11.796], [1.893, 5.465, 11.793], [-3.784, 2.187, 11.796], [-1.893, 5.462, 11.796], [-0.001, 6.558, 12.839], [-1.893, 3.279, 12.842], [3.788, 6.558, 12.839], [1.893, 3.277, 12.839], [-1.893, 1.089, 13.406], [0.004, 4.374, 13.405], [-5.679, 1.093, 13.4], [-3.789, 4.374, 13.406], [-0.009, 6.563, 15.092], [-1.892, 3.279, 15.086], [3.796, 6.563, 15.093], [1.893, 3.268, 15.092], [-1.893, 1.088, 15.654], [0.004, 4.374, 15.653], [-5.678, 1.093, 15.656], [-3.789, 4.374, 15.653], [-0.016, 2.196, 16.704], [1.893, 5.464, 16.66], [-3.77, 2.195, 16.702], [-1.892, 5.445, 16.704], [-8.198, 6.925, 19.582], [-3.152, 6.922, 19.579], [-9.462, 4.752, 19.211], [-5.676, 6.933, 19.545], [-4.405, 4.733, 19.546], [-6.948, 9.103, 19.219], [-6.948, 4.732, 19.555], [-1.889, 9.11, 19.582], [-4.401, 9.102, 19.211], [-1.894, 7.651, 22.01], [-4.422, 7.659, 21.994], [-3.153, 5.458, 22.015], [-6.941, 7.658, 21.995], [-5.679, 5.465, 21.982], [-0.626, 9.833, 21.984], [-8.21, 5.458, 21.972], [-3.166, 9.836, 21.988], [-5.682, 9.836, 22.024], [-8.202, 6.923, 24.385], [-3.154, 6.923, 24.385], [-9.464, 4.737, 24.385], [-5.678, 6.923, 24.385], [-4.416, 4.737, 24.385], [-6.94, 9.109, 24.385], [-6.94, 4.737, 24.385], [-1.892, 9.109, 24.385], [-4.416, 9.109, 24.385], [-1.892, 7.651, 26.756], [-4.416, 7.651, 26.756], [-3.154, 5.466, 26.756], [-6.94, 7.651, 26.756], [-5.678, 5.466, 26.756], [-0.63, 9.837, 26.756], [-8.202, 5.466, 26.756], [-3.154, 9.837, 26.756], [-5.678, 9.837, 26.756]]}, "run_times": ["search of a film's placings with PET-MAD (84 atoms): 42 s on 16 vCPUs (Intel Xeon).", "r²SCAN+rVV10 relaxation of a slab, 5 runs (36 to 84 atoms): 25 to 371 s each on 16 vCPUs (AMD EPYC, Intel Xeon).", "r²SCAN+rVV10 levels of a slab (84 atoms): 41 s on 16 vCPUs (AMD EPYC)."]}